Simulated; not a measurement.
{"formula": "Li3TaO4", "space_group": "P2/c", "property": "Seebeck coefficient against doping and temperature", "of": {"carriers": "holes"}, "method": {"name": "Boltzmann equation at a constant relaxation time, on HSE06's bands with spin–orbit coupling, as our own script fitted them to its levels and r²SCAN's", "program": "The DFT code and BoltzTraP2 26.3.1", "known_error": "In our only tests with gaps over 1 eV in r²SCAN, on three oxides and TiCoSb, whose gaps reach 2.2 eV, it fell short of all 14 measured coefficients, typically by a third. Our checks add no k-points between the lines that a note describes, so a value can occasionally be off by several times what they show, above all where many bands cross near an edge, as in a supercell."}, "notes": ["Each mass is that of one parabolic band with as many holes and the same conductivity or Seebeck coefficient.", "The values without an axis are for grains of all orientations side by side. In so low a symmetry the axes are the conductivity's principal ones, which are found anew at each doping and temperature.", "While one sign of carrier conducts, the coefficient depends on how the relaxation time changes with energy, and not on its length. The second set of values has scattering in proportion to the density of states, which in doped crystals missed measurements by more, nearly always falling short, and sometimes had the wrong sign.", "Doping only moves the Fermi level in the static crystal's bands, which is crude at 10²¹ per cm³. Phonon drag and polarons are left out, and whether the crystal can be so doped or so heated isn't calculated.", "The remaining notes are on the crystal's structure and ground state.", "In a wide-gap oxide of Ti, V, Nb, Ta, Mo or W, the gap in r²SCAN is typically 0 to 15% below the measured edge of absorption, by our tests."], "caution": "Some of these results are doubtful; see the notes after them.", "structure": {"cell": {"a": 6.007, "b": 5.983, "c": 12.771, "beta": 103.52}, "sites": [["Li", "2e", 0, 0.109, 0.25], ["Li", "2e", 0, 0.6668, 0.25], ["Li", "2f", 0.5, 0.6199, 0.25], ["Li", "4g", 0.1249, 0.1253, 0.5828], ["Li", "4g", 0.1739, 0.3767, 0.0915], ["Li", "4g", 0.3248, 0.125, 0.9245], ["Ta", "2f", 0.5, 0.0903, 0.25], ["Ta", "4g", 0.3008, 0.3773, 0.4164], ["O", "4g", 0.0928, 0.386, 0.9119], ["O", "4g", 0.0964, 0.1393, 0.4207], ["O", "4g", 0.2595, 0.1136, 0.7451], ["O", "4g", 0.2711, 0.3612, 0.2583], ["O", "4g", 0.4291, 0.3878, 0.5746], ["O", "4g", 0.4352, 0.1413, 0.0919]], "relaxed_in": "r²SCAN", "starting_structure": "a calculated one from the Materials Project"}, "values": {"net_doping_per_cm3": [1e+18, 1e+19, 1e+20, 1e+21], "seebeck_coefficient_microvolt_per_K": {"300 K": [694, 496, 304, 144], "600 K": [822, 624, 426, 238], "900 K": [883, 684, 486, 292]}, "seebeck_coefficient_with_scattering_by_density_of_states_microvolt_per_K": {"300 K": [601, 403, 207, 34], "600 K": [723, 525, 327, 140], "900 K": [798, 600, 402, 211]}, "seebeck_coefficient_by_axis_microvolt_per_K": {"best conducting": {"300 K": [672, 474, 281, 114], "600 K": [786, 587, 390, 201], "900 K": [853, 655, 457, 267]}, "second": {"300 K": [711, 513, 321, 162], "600 K": [847, 649, 452, 263], "900 K": [904, 706, 508, 313]}, "third": {"300 K": [749, 551, 360, 200], "600 K": [864, 665, 468, 273], "900 K": [900, 702, 503, 302]}}, "conductivity_over_relaxation_time_1e18_per_ohm_m_s": {"300 K": [0.0067, 0.067, 0.64, 4.7], "600 K": [0.0034, 0.034, 0.33, 3.0], "900 K": [0.0024, 0.024, 0.24, 2.3]}, "conductivity_over_relaxation_time_by_axis_1e18_per_ohm_m_s": {"best conducting": {"300 K": [0.012, 0.12, 1.1, 7.5], "600 K": [0.0048, 0.048, 0.47, 4.0], "900 K": [0.0029, 0.029, 0.29, 2.7]}, "second": {"300 K": [0.0047, 0.047, 0.46, 3.6], "600 K": [0.0028, 0.028, 0.28, 2.6], "900 K": [0.0023, 0.023, 0.23, 2.2]}, "third": {"300 K": [0.0032, 0.032, 0.32, 2.9], "600 K": [0.0025, 0.025, 0.25, 2.4], "900 K": [0.0021, 0.021, 0.2, 2.0]}}, "fermi_level_below_the_valence_band_top_eV": {"300 K": [-0.15, -0.09, -0.03, 0.05], "600 K": [-0.38, -0.26, -0.14, -0.01], "900 K": [-0.63, -0.45, -0.27, -0.09]}, "conductivity_mass_in_electron_masses": {"300 K": [4.2, 4.2, 4.4, 6.0], "600 K": [8.4, 8.4, 8.5, 9.5], "900 K": [12, 12, 12, 12]}, "seebeck_mass_in_electron_masses": {"300 K": [4.7, 4.7, 4.9, 5.8], "600 K": [6.4, 6.4, 6.4, 6.6], "900 K": [6.8, 6.8, 6.8, 6.9]}, "highest_power_factor_over_relaxation_time_1e10_W_per_m_K2_s": {"300 K": 9.8, "600 K": 17, "900 K": 20}, "doping_at_that_power_factor_per_cm3": {"300 K": 9e+20, "600 K": 1e+21, "900 K": 1e+21}, "seebeck_coefficient_at_that_power_factor_microvolt_per_K": {"300 K": 153, "600 K": 238, "900 K": 292}, "gap_of_these_bands_eV": 6.19}, "ground_state": {"method": "r²SCAN", "program": "dft", "energy_above_hull_meV_per_atom": 0, "magnetic_order": "none"}, "notes_on_the_results": {"notes": ["The bands are r²SCAN's, corrected by a fit to HSE06's own levels at 36 k-points. Near the edges the fit misses a point that is left out of it by about 2 meV, on average.", "The bands have a gap of 6.19 eV, against a gap of 5.09 eV in r²SCAN with spin–orbit coupling.", "The sums count the calculated bands' states within 1.2 eV of the band edges, with BoltzTraP2's limit on the Fermi function's argument (fd._FD_XMAX) set to 60. For the second set, our script finds the mean squared velocity at each energy in bins of 0.005 meV, on up to eight randomly shifted k-meshes.", "BoltzTraP2 interpolated the bands from 1,336 k-points that symmetry leaves distinct, and misses further points near the edges by about 1 meV. The crystal's lattice planes lie up to 12.4 Å apart, so each k-point near a band edge was put on a line of 16 across the zone, at right angles to those planes. As a check, the sums were repeated with lines of half as many, and with a Fourier series that is smoother from one line to the next, each time with other random shifts. That changes the given tables of Seebeck coefficients and conductivities by 3% or less, with a coefficient's size taken as at least 86 μV/K and at most 500.", "The highest power factor is sought among the dopings of 10¹⁷ to 10²¹ per cm³ that give the coefficient the carriers' own sign, and leave the Fermi level within 0.5 eV of the gap. At 600 and 900 K it is still rising at one of those limits."]}, "run_times": {"this_property": ["r²SCAN+SOC single point with band energies, 28 runs (48 atoms, 24 k-points): from 49 s (bands at 6 k-points) to 5.9 min (bands at 53 k-points) on 16 vCPUs, summing to 77 min.", "Gaussian-process model of a hybrid's correction to the bands, 3 runs: 1 to 3 s each on 4 vCPUs (Intel Xeon), summing to 6 s.", "HSE06+SOC single point with band energies, 5 runs (48 atoms, 12 k-points, bands at 6 k-points, light settings): 3.0 to 4.2 min each on 32 vCPUs (AMD EPYC), summing to 17 min.", "BoltzTraP2, band interpolation and Boltzmann transport, 3 runs (48 atoms, 42 bands): from 62 s (672 irreducible k-points) to 91 s (1,336 irreducible k-points) on 4 vCPUs (Intel Xeon), summing to 3.9 min.", "Together these used 30 vCPU-hours."]}}